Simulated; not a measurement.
{"formula": "HfTi3Mn4", "space_group": "P4/mmm", "property": "electric field gradients and quadrupole couplings", "method": {"name": "r²SCAN", "program": "dft", "known_error": "In our tests on 74 crystals, none a known magnet or with a U, 83 quadrupole couplings lay typically 10% from the measured ones, but small ones can be far off, and in four salts with nearly degenerate d orbitals Fe's Mössbauer splittings were mostly 1.6 to 3 times too large."}, "notes": ["The gradients are for atoms at rest. Vzz is the tensor's principal value of largest size. A coupling is the size of eQVzz/h, for the isotope's tabulated quadrupole moment Q (Stone, IAEA, INDC(NDS)-0833, 2021). A site's number counts its element's sites in the structure's order.", "Spin–orbit coupling is left out, which can move the gradients at and beside Hf. In our tests it moved some heavy elements' by next to nothing, and Bi's in Bi₂Se₃ by over half.", "The gradients are those of the magnetic state, whose order, uneven filling of the orbitals or slight distortion can give a site a gradient or an asymmetry that the structure's symmetry forbids. Where it makes a site's atoms differ, the largest is given. An NQR line leaves out the hyperfine field of that order, which would split it.", "The remaining notes are on the crystal's structure and ground state.", "r²SCAN can give a metal moments that are too large, or that the real one lacks, and can choose the wrong order."], "caution": "Some of these results are doubtful; see the notes after them.", "values": {"sites": {"Hf": {"Vzz_1e21_V_per_m2": -7.29, "asymmetry": 0.0, "isotope": "177Hf", "quadrupole_coupling_size_MHz": 594, "highest_NQR_line_MHz": 127}, "Ti1": {"Vzz_1e21_V_per_m2": 0.71, "asymmetry": 0.0, "isotope": "49Ti", "quadrupole_coupling_size_MHz": 4.24, "highest_NQR_line_MHz": 0.909}, "Ti2": {"Vzz_1e21_V_per_m2": -1.26, "asymmetry": 0.0, "isotope": "49Ti", "quadrupole_coupling_size_MHz": 7.55, "highest_NQR_line_MHz": 1.62}, "Ti3": {"Vzz_1e21_V_per_m2": 1.21, "asymmetry": 0.0, "isotope": "49Ti", "quadrupole_coupling_size_MHz": 7.2, "highest_NQR_line_MHz": 1.54}, "Mn": {"Vzz_1e21_V_per_m2": -0.45, "asymmetry": 0.47, "Vzz_axis": "at right angles to c", "isotope": "55Mn", "quadrupole_coupling_size_MHz": 3.62, "highest_NQR_line_MHz": 1.04}}}, "structure": {"cell": {"a": 4.428, "c": 6.345}, "sites": [["Hf", "1a", 0, 0, 0], ["Ti", "1b", 0, 0, 0.5], ["Ti", "1c", 0.5, 0.5, 0], ["Ti", "1d", 0.5, 0.5, 0.5], ["Mn", "4i", 0, 0.5, 0.2671]], "relaxed_in": "r²SCAN", "starting_structure": "a calculated one from the Alexandria database"}, "ground_state": {"method": "r²SCAN", "program": "dft", "energy_above_hull_meV_per_atom": 55, "magnetic_order": "ferrimagnetic"}, "notes_on_the_results": {"notes": ["At Mn, a coarser mesh of k-points changes the gradient by 12%.", "By Löwdin's projections, Mn's d orbitals hold 5.79 electrons, and dxy + dx²−y² − (dxz + dyz)/2 − dz² is −0.02, with z along the axis of Vzz. These counts move charge from anions to cations, so they compare only between sites with like neighbours, and to about 0.03 electron. A positive imbalance makes Vzz more positive, but uneven p orbitals, which aren't counted, often outweigh it.", "At Hf, Ti1, Ti2 and Ti3, a coarser mesh of k-points may change the gradient by up to a quarter, or by 0.04 × 10²¹ V/m² where it is small."]}, "run_times": {"this_property": ["r²SCAN single point with electric field gradients, 2 runs (8 atoms, spin-polarised): 24 s (1,400 k-points) and 86 s (3,042 k-points) on 16 vCPUs.", "r²SCAN single point (8 atoms, 720 k-points, spin-polarised): 52 s on 4 vCPUs (AMD EPYC).", "Together these used 33 vCPU-minutes."]}}